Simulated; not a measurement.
{"formula": "Fr2MnF4", "space_group": "I4/mmm", "property": "magnetocrystalline anisotropy and orbital moments", "method": {"name": "r²SCAN with spin–orbit coupling, in the projected form, by second variation", "program": "dft", "known_error": "On insulators with first-row d³ or high-spin d⁵ ions in our tests, it missed the measured anisotropy by up to 0.35 meV per magnetic atom. On eight of those in the DFT code, second variation missed by up to 0.13 meV, which was half of that crystal's measured value, and gave the wrong sign for one with a tiny anisotropy. r²SCAN has no unique form for spins that can tilt. On 60 random magnets with small cells, in the DFT code but with older PAW data and coarser k-meshes, the spin–orbit part in its multicollinear form, which we trust less, differed from the projected form's by a median of 21%, and had the other sign for 6. In the projected form, second variation came within 10% of self-consistent runs for 56 of the 58 of those that had both."}, "notes": ["In the calculated order, spins are opposed in all of the Mn–Mn pairs at 4.39 Å and in none at 6.21 Å. The real crystal's pattern can be another.", "With so heavy an element, second variation can be a third off a self-consistent result.", "The anisotropy is for 0 K, and includes the dipolar energy. We haven't tested the orbital moments against measurements.", "An element's sites are numbered as they come in the structure.", "The remaining notes are on the crystal's structure and ground state.", "Nearly all the compounds of Fr from which the hull is built are copies of like elements' compounds, so a missing competing phase is likelier than usual.", "In our tests on five chlorides and bromides, the gap in r²SCAN with a U was up to 1.5 eV too narrow. We have tested no fluoride, whose gap may be several eV too narrow.", "r²SCAN+U can choose the wrong magnetic order, or give one to a crystal that really has none."], "structure": {"cell": {"a": 4.388, "c": 15.113}, "sites": [["Fr", "4e", 0, 0, 0.3513], ["Mn", "2a", 0, 0, 0], ["F", "4c", 0, 0.5, 0], ["F", "4e", 0, 0, 0.1379]], "relaxed_in": "r²SCAN+U (U = 1.7 eV on Mn)", "starting_structure": "a guess, made by putting other elements into another crystal's structure, with its cell estimated from like compounds, by learned potentials and a fit to DFT's volumes"}, "values": {"anisotropy_constant_MJ_per_m3": 0.064, "anisotropy_energy_meV_per_magnetic_atom": 0.058, "easy_axis": "c", "direction_is_clear_of_the_known_error": false, "orbital_moments_μB": {"spins along c": {"Mn": 0.002}, "spins along [110]": {"Mn": 0.002}}}, "ground_state": {"method": "r²SCAN+U", "program": "dft", "energy_above_hull_meV_per_atom": 0, "magnetic_order": "antiferromagnetic"}, "notes_on_the_results": {"notes": ["Spin–orbit coupling is added to the collinear state by second variation. In r²SCAN the spin moments within atomic spheres are Mn ±4.20, F2 ±0.03 μB. This calculation leaves out the U, so its moments and gap differ from the ground state's. Without spin–orbit coupling, and on a rough k-mesh, the gap is about 3.0 eV.", "The easiest direction comes out as c. Spins along [110] cost 0.058 meV per magnetic atom more, and along [1 −1 0], the hardest, 0.059. The barrier between the first two is K = 0.064 MJ/m³. In our tests on insulators semilocal functionals have missed by as much as this K, so which direction is easiest is in some doubt. The order has less symmetry than the crystal, and this is for the domain whose spins are reversed by the shortest step along [1 −1 1] and kept by that along [111].", "In meV per magnetic atom, the energy along [110] less that along c is made of +0.0214 from spin–orbit coupling in second variation and +0.0371 from the dipolar fields between the atoms (without a sample's shape). Half the change in each element's spin–orbit energy is Fr +0.0117, Mn +0.0175, F −0.0077. That splits what two elements cause together equally between them, and would add up to the first part if second order were exact.", "Orbital moments are means over a site's atoms, projected on orthogonalised (Löwdin) atomic orbitals, in second variation, and positive where parallel to the atom's spin.", "The dipolar part is summed over the spin density of the run without spin–orbit coupling. It leaves out each atom's field on itself, taking an atom to be all the points that lie nearest to it. With touching spheres as the atoms, it would be +0.0288 meV per magnetic atom, in place of +0.0371.", "In its projected form, r²SCAN sees the spin density only along the direction that is being tested, so a tilt of the spins away from that direction has no exchange field.", "The finest k-mesh has 288 points, with a smearing of 0.05 eV. The directions are compared by their free energies at that smearing. The PAW data and the cutoff, of 627 eV, are the defaults of the DFT code.", "The remaining notes are on the crystal's structure and ground state.", "Rough estimates put some other structures of this formula higher. They rest partly on a stored DFT result in the DFT code's r²SCAN+U+rVV10, shifted by a fit to the scale of the DFT code's r²SCAN+U, and partly on a structure that a learned potential relaxed, and DFT didn't."]}, "run_times": {"this_property": ["r²SCAN single point (14 atoms, 36 k-points, spin-polarised): 15 s on 4 vCPUs (Intel Xeon).", "NumPy and SciPy, dipolar sum over the spin density: 10 s on 4 vCPUs (Intel Xeon).", "r²SCAN single point with force-theorem magnetic anisotropy, continued from the converged state, 2 runs (14 atoms, 36 k-points, spin-polarised): 56 s and 2.4 min (288-point k-mesh for the non-self-consistent bands) on 4 vCPUs (Intel Xeon).", "Together these used 15 vCPU-minutes."]}}